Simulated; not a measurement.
{"formula": "Cs3Sc2PuS6", "space_group": "C2/m", "property": "magnetic ground state among collinear orders", "method": {"name": "r²SCAN+rVV10", "program": "dft", "known_error": "On compounds of Ce, Yb and the actinides in our tests, it told rightly whether a magnet has a net moment or is an antiferromagnet in 29 of 41, and gave moments to 30 of 43 that have no magnetic order."}, "notes": ["The moments are spins alone, and a site's is that within a sphere whose radius is about 0.4 of its atom's shortest bond.", "The values with spin–orbit coupling rest on a further run, with no atom moved and the spins started along c. All the others leave it out. A small change in an actinide's spin doesn't show that the coupling matters little.", "A partly filled 5f shell has several states in r²SCAN, and a calculation can end in one that is up to 0.1 eV per atom above the lowest, with another gap and another ranking of the magnetic orders.", "The moments on plutonium are the spins alone, without the orbital moment, which opposes the spin and is usually as large or larger. The real moments on plutonium, and their order, may be quite different, or they may vanish. With five 5f electrons plutonium's real moment is about 1 μB at most, and with six it is zero, so a larger spin here doesn't mean a larger real moment.", "r²SCAN puts the filled 5f levels of plutonium too high and the empty ones too low, so the real gap may be much wider than r²SCAN's.", "With spin–orbit coupling a gap in r²SCAN+rVV10 is usually too narrow, so it needn't be nearer the real one than the gap without.", "The nearest spins form triangles, whose three spins can't all be opposed. So a non-collinear order, which this search leaves out, may be lower."], "caution": "Some of these results are doubtful; see the notes after them.", "values": {"magnetic_order": "antiferromagnetic", "kind_of_order_is_decided_in_this_method": false, "net_moment_μB_per_formula_unit": 0.0, "site_moments_μB": {"Pu": [4.7, -4.7]}, "with_spin_orbit": {"sizes_of_spin_moments_μB": {"Pu": 4.51}}, "without_it_on_the_same_k_points": {"sizes_of_spin_moments_μB": {"Pu": 4.7}}, "list_of_orders": [{"order": "spins opposed in all of the Pu–Pu pairs at 6.86 Å, none at 6.88 Å and none at 8.28 Å", "energy_meV_per_magnetic_atom": -0.3}, {"order": "spins opposed in all of the Pu–Pu pairs at 6.86 Å, none at 6.88 Å and all at 8.28 Å", "energy_meV_per_magnetic_atom": -0.2}, {"order": "spins opposed in none of the Pu–Pu pairs at 6.86 Å, none at 6.88 Å and all at 8.28 Å", "energy_meV_per_magnetic_atom": -0.1}, {"order": "parallel spins", "energy_meV_per_magnetic_atom": 0}, {"order": "the ground state's order (spins opposed in half of the Pu–Pu pairs at 6.86 Å, all at 6.88 Å and none at 8.28 Å)", "energy_meV_per_magnetic_atom": 0.8}]}, "structure": {"cell": {"a": 6.863, "b": 11.886, "c": 8.275, "beta": 106.03}, "sites": [["Cs", "2a", 0, 0, 0], ["Cs", "4g", 0, 0.3356, 0], ["Sc", "4h", 0, 0.1668, 0.5], ["Pu", "2d", 0, 0.5, 0.5], ["S", "4i", 0.208, 0, 0.6763], ["S", "8j", 0.2348, 0.3246, 0.6777]], "relaxed_in": "r²SCAN+rVV10", "starting_structure": "a calculated one from the Alexandria database"}, "ground_state": {"method": "r²SCAN+rVV10", "program": "dft", "energy_above_hull_meV_per_atom": 12}, "notes_on_the_results": {"notes": ["By their coarse meshes of k-points, the list's energies can be several meV off.", "The magnetic order is undecided, since the lowest states are too close to rank with confidence. One of them has a net moment of 5.0 μB per formula unit, and the values are for another. Spins are opposed in 2/3 of the Pu–Pu pairs at 6.86 Å and in none at 8.27 Å. The spins form alternating (110) layers, 5.8 Å apart. With its spins parallel, the net moment is 5.00 μB per formula unit, which counts the spin outside the spheres too.", "This is the lowest state found from six collinear starts. The list's distances and energies, per Pu, are from rougher runs with fewer k-points, on the structure relaxed from parallel spins. With the two compared states relaxed and with the full k-points, this state lies 0.4 meV per Pu below parallel spins. The order that is lowest in the list has no final run to set against this one, so the pattern of the opposed spins is in doubt. The gap depends on the order: in r²SCAN+rVV10 and on the same k-points, another state, with a net moment of 5.0 μB per formula unit, has a gap that is 0.08 eV narrower. The list leaves out further states, from +0.8 up.", "In its magnetic order, a distortion strains the crystal by up to 0.2%, which is averaged out in the structure that is given."]}}